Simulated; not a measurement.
{"formula": "Ba3B2N4", "space_group": "P2_12_12_1", "property": "Seebeck coefficient against doping and temperature", "of": {"carriers": "electrons"}, "method": {"name": "Boltzmann equation at a constant relaxation time, on r²SCAN's bands with spin–orbit coupling", "program": "The DFT code and BoltzTraP2 26.3.1", "known_error": "In our only tests with gaps over 1 eV in r²SCAN, on three oxides and TiCoSb, whose gaps reach 2.2 eV, it fell short of all 14 measured coefficients, typically by a third. Our checks add no k-points between the lines that a note describes, so a value can occasionally be off by several times what they show, above all where many bands cross near an edge, as in a supercell."}, "notes": ["Each mass is that of one parabolic band with as many electrons and the same conductivity or Seebeck coefficient.", "The values without an axis are for grains of all orientations side by side.", "While one sign of carrier conducts, the coefficient depends on how the relaxation time changes with energy, and not on its length. The second set of values has scattering in proportion to the density of states, which in doped crystals missed measurements by more, nearly always falling short, and sometimes had the wrong sign.", "The highest power factor is sought among the dopings of 10¹⁷ to 10²¹ per cm³ that give the coefficient the carriers' own sign, and leave the Fermi level within 0.5 eV of the gap.", "Doping only moves the Fermi level in the static crystal's bands, which is crude at 10²¹ per cm³. Phonon drag and polarons are left out, and whether the crystal can be so doped or so heated isn't calculated.", "The remaining notes are on the crystal's structure and ground state.", "The gap in r²SCAN is typically 20 to 30% too narrow, by our tests."], "values": {"net_doping_per_cm3": [1e+18, 1e+19, 1e+20, 1e+21], "seebeck_coefficient_microvolt_per_K": {"300 K": [-536, -338, -152, -25], "600 K": [-616, -418, -224, -58], "900 K": [-661, -463, -267, -92]}, "seebeck_coefficient_with_scattering_by_density_of_states_microvolt_per_K": {"300 K": [-500, -304, -120, -9], "600 K": [-572, -374, -180, -19], "900 K": [-613, -414, -218, -38]}, "seebeck_coefficient_by_axis_microvolt_per_K": {"a": {"300 K": [-535, -338, -154, -43], "600 K": [-626, -429, -236, -75], "900 K": [-676, -478, -283, -104]}, "b": {"300 K": [-540, -342, -153, -7], "600 K": [-613, -415, -219, -50], "900 K": [-658, -460, -263, -97]}, "c": {"300 K": [-535, -338, -150, null], "600 K": [-607, -409, -213, null], "900 K": [-645, -447, -250, null]}}, "conductivity_over_relaxation_time_1e18_per_ohm_m_s": {"300 K": [0.023, 0.23, 2.3, 19], "600 K": [0.022, 0.22, 2.2, 17], "900 K": [0.02, 0.2, 2.0, 15]}, "conductivity_over_relaxation_time_by_axis_1e18_per_ohm_m_s": {"a": {"300 K": [0.027, 0.27, 2.7, 28], "600 K": [0.027, 0.27, 2.8, 26], "900 K": [0.026, 0.26, 2.6, 23]}, "b": {"300 K": [0.012, 0.13, 1.3, 9.7], "600 K": [0.012, 0.12, 1.2, 8.4], "900 K": [0.011, 0.11, 1.1, 7.8]}, "c": {"300 K": [0.028, 0.29, 2.9, null], "600 K": [0.027, 0.27, 2.7, null], "900 K": [0.023, 0.23, 2.2, null]}}, "fermi_level_above_the_conduction_band_bottom_eV": {"300 K": [-0.1, -0.04, 0.04, 0.25], "600 K": [-0.25, -0.13, 0.01, 0.24], "900 K": [-0.42, -0.24, -0.05, 0.21]}, "conductivity_mass_in_electron_masses": {"300 K": [1.2, 1.2, 1.2, 1.5], "600 K": [1.3, 1.3, 1.3, 1.7], "900 K": [1.4, 1.4, 1.4, 1.9]}, "seebeck_mass_in_electron_masses": {"300 K": [1.4, 1.4, 1.3, 0.82], "600 K": [1.3, 1.3, 1.3, 0.98], "900 K": [1.2, 1.2, 1.2, 1.1]}, "highest_power_factor_over_relaxation_time_1e10_W_per_m_K2_s": {"300 K": 5.4, "600 K": 12, "900 K": 18}, "doping_at_that_power_factor_per_cm3": {"300 K": 1e+20, "600 K": 2e+20, "900 K": 3e+20}, "seebeck_coefficient_at_that_power_factor_microvolt_per_K": {"300 K": -139, "600 K": -160, "900 K": -170}, "gap_of_these_bands_eV": 2.86}, "structure": {"cell": {"a": 4.261, "b": 11.063, "c": 14.795}, "sites": [["Ba", "4a", 0.0982, 0.1878, 0.386], ["Ba", "4a", 0.1488, 0.4628, 0.8296], ["Ba", "4a", 0.2263, 0.345, 0.093], ["B", "4a", 0.0952, 0.0002, 0.0209], ["B", "4a", 0.234, 0.1421, 0.7614], ["N", "4a", 0.0678, 0.3995, 0.4954], ["N", "4a", 0.0912, 0.2466, 0.7422], ["N", "4a", 0.148, 0.9662, 0.2839], ["N", "4a", 0.2142, 0.1112, 0.0367]], "relaxed_in": "r²SCAN", "starting_structure": "a measured one from the Crystallography Open Database"}, "ground_state": {"method": "r²SCAN", "program": "dft", "energy_above_hull_meV_per_atom": 0, "magnetic_order": "none"}, "notes_on_the_results": {"notes": ["The bands have a gap of 2.86 eV, against a gap of 2.88 eV without spin–orbit coupling.", "The sums count the calculated bands' states within 1.2 eV of the band edges, with BoltzTraP2's limit on the Fermi function's argument (fd._FD_XMAX) set to 60. For the second set, our script finds the mean squared velocity at each energy in bins of 0.005 meV, on up to eight randomly shifted k-meshes.", "BoltzTraP2 interpolated the bands from 333 k-points that symmetry leaves distinct, and misses further points near the edges by about 2 meV. The crystal's lattice planes lie up to 14.8 Å apart, so each k-point near a band edge was put on a line of 16 across the zone, at right angles to those planes. As a check, the sums were repeated with lines of half as many, and with a Fourier series that is smoother from one line to the next, each time with other random shifts. That changes the given tables of Seebeck coefficients and conductivities by 5% or less, with a coefficient's size taken as at least 86 μV/K and at most 500. Any that it changes by over 5%, or doesn't give, is null, as is an axis's coefficient wherever its conductivity is. So is any mass or power factor that rests on one, or itself changes by over 10%, or whose best doping isn't settled."]}, "run_times": {"this_property": ["r²SCAN+SOC single point with band energies, 3 runs (36 atoms, 12 k-points): from 64 s (bands at 17 k-points) to 4.6 min (bands at 91 k-points) on 16 vCPUs, summing to 7.0 min.", "r²SCAN+SOC single point with band energies, 2 runs (36 atoms, 12 k-points): 4.1 min (bands at 127 k-points) and 10 min (bands at 126 k-points) on 16 vCPUs (Intel Xeon).", "BoltzTraP2, band interpolation and Boltzmann transport, 3 runs (36 atoms, 50 bands): from 26 s (181 irreducible k-points) to 33 s (333 irreducible k-points) on 4 vCPUs (AMD EPYC), summing to 91 s.", "Together these used 5.9 vCPU-hours."]}}